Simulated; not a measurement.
{"formula": "ScRh3", "space_group": "Pm-3m", "property": "orbital make-up of the electronic states", "method": {"name": "r²SCAN, with Löwdin's projections of the states", "program": "our DFT code", "known_error": "In our tests on 61 crystals, our DFT code and VASP agreed within 0.05 eV on a centre and 1 point on a share nine times in ten, but another choice of orbitals often changes a share by 10 to 60% of itself, and typically moves a centre by 0.1 eV, or by 0.3 for an early metal's d and 0.7 for a metal's p."}, "notes": ["Our DFT code projects the states on free atoms' orbitals, made orthogonal by Löwdin's method, and our own script averages over energy, so counts and shares are approximate.", "A shell's centre is the mean energy of the middle 80% of its filled states, over all its element's atoms, and its marks are the means around their 10% and 90% points. Its count includes its share of the bonds, so a formally empty shell has one too.", "Energies are from the Fermi level, and states are counted down to −12 eV, or −17 for Sc 3d. A shell may have gaps between its marks, so its centre is a mean and needn't be a level. Weight in a distant band can pull a mark far out, and the centre too.", "Densities of states are of both spins, and are converged to about 5%, except beside narrow peaks and in dips. Those at the Fermi level are averaged over about 0.1 eV, so beside a steep edge they take in its tail.", "The rest of the states lies in shells that aren't named, such as most elements' outer s, or in no orbital, as between the atoms. Most metals' empty p shells aren't projected on, so their neighbours' counts and shares take in part of that weight.", "The d shell of Sc is wide enough to take in part of the neighbours' states, so its weight in the filled states and at the Fermi level can be too high."], "structure": {"cell": {"a": 3.896}, "sites": [["Sc", "1a", 0, 0, 0], ["Rh", "3c", 0, 0.5, 0.5]], "relaxed_in": "r²SCAN", "starting_structure": "a measured one from the Crystallography Open Database"}, "values": {"filled_shells": {"Sc 3d": {"electrons_per_atom": 1.8, "centre_eV": -2.58, "lower_mark_eV": -4.5, "upper_mark_eV": -0.7}, "Rh 4d": {"electrons_per_atom": 8.3, "centre_eV": -2.54, "lower_mark_eV": -4.4, "upper_mark_eV": -0.7}}, "states_at_the_fermi_level_per_eV_per_atom": 0.87, "mean_states_per_eV_per_atom_in_ranges_from_the_fermi_level": {"−1.5 to 0 eV": 1.35, "−0.3 to 0 eV": 0.82, "0 to 0.3 eV": 0.83, "0 to 1.5 eV": 0.64}, "shares_at_the_fermi_level_percent": {"Rh 4d": 71, "Sc 3d": 12, "the rest": 17}, "states_at_the_fermi_level_per_eV_per_atom_of_its_element": {"Sc 3d": 0.43, "Rh 4d": 0.82}}, "ground_state": {"method": "r²SCAN", "program": "our DFT code", "energy_above_hull_meV_per_atom": 0, "magnetic_order": "none"}, "notes_on_the_results": {"notes": ["Within 1.5 eV of the Fermi level the density of states, per eV and atom and averaged over about 0.1 eV, is highest (2.17) at −0.95 eV. Within 1.5 eV of the Fermi level it is lowest (0.060) at the upper end of that range."]}, "run_times": {"this_property": ["Our DFT code, r²SCAN single point with density of states (4 atoms, 9×9×9 k-mesh, 17×17×17 k-mesh for the density of states): 11 s on 4 vCPUs (AMD EPYC)."]}}